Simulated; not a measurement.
{"material": "Fm-3m Th(111) on P6₃/mmc Ho(0001)", "family": "joints between two conductors", "design": {"substrate": "Ho", "film": "Th", "fit": 1}, "method": "One abrupt interface between two stoichiometric slabs in vacuum, at 0 K, with the film strained to the substrate. Indices are on the axes of each space group's standard setting. Each crystal was relaxed beforehand in r²SCAN+rVV10 in VASP. The learned potential PET-MAD ranked its faces and endings, and with D3 chose the arrangement, and but for magnetic metals and some other magnets set the film's thinning and inner displacements and each slab's far face, which DFT holds as they are. r²SCAN+rVV10 in our DFT code (PAW, 480 eV, dipole correction) relaxed up to 6 Å on each side of the interface, and the same atoms of each slab alone, for up to three pairs of endings. The values are those of the pair with the highest work of separation less the cost of its two cuts, which is the potential's less what the bare slabs gain in DFT.", "check_against_measurements": {"summary": "The works were compared with published values for 30 pairs. The 6 pairs of solid elements, whose values rest on estimated surface energies, were 0.27 J/m² off (root mean square), but the 24 of a metal on a carbide, nitride or boride, mostly measured as liquid drops and then raised by 28% (the median by which the solid metals' calculated surface energies exceed their liquids' measured surface tensions), were 1.3 J/m² too high on average, and their differences hardly beat predicting none (1.15 against 1.26 J/m²). The work functions of 41 faces, nearly all of elements, were 0.31 eV off, and 0.11 eV too low on average. Works between other compounds, and the distance, are unchecked. About a fifth of the library was added after this comparison: most of its magnets, ordered alloys and semimetals, every crystal of over 24 atoms, and those with Pr, Nd or a noble gas.", "properties": {"work of separation": {"bar": "missed, with an error in a change of 1.18 J/m², against a bar of 0.45 and 1.44 for predicting no change", "least_change_taken_as_resolved": "1.45 J/m²"}, "contact potential": {"bar": "missed, with an error in a change of 0.41 eV, against a bar of 0.30 and 0.82 for predicting no change", "least_change_taken_as_resolved": "0.45 eV"}}}, "known_limit": "Where our DFT code holds a lanthanide's 4f shell in the core, it uses pslibrary's PAW files with an added f projector. That projector was set by agreement with VASP, so a repeat in VASP isn't wholly independent.", "warnings": ["The 4f electrons of Ho are held in the core, as for a trivalent atom, by pslibrary's PAW files with an added f projector that was set by agreement with VASP.", "Nothing tests how far the two crystals would react in time, or whether this interface could be grown. Other faces, endings or oxygen contents can give very different values."], "substrate": {"formula": "Ho", "space_group": "P6_3/mmc", "lattice_lengths_A": [3.595, 3.595, 5.544], "face": "(0001)", "cells_in_the_ending": 1, "outer_planes_before_relaxing": "Ho, Ho at 2.8 Å", "bare_work_function_eV": 3.37}, "film": {"formula": "Th", "space_group": "Fm-3m", "lattice_lengths_A": [5.022, 5.022, 5.022], "face": "(111)", "cells_in_the_ending": 1, "outer_planes_before_relaxing": "Th, Th at 2.9 Å", "note": "The lattice lengths are the unstrained crystal's, and the bare levels the strained film's.", "bare_work_function_eV": 3.58}, "fit": "1 cell of Th(111) on 1 of Ho(0001), with [1-10] along [11-20], in 11.2 Å² and 9 atoms; the film is strained by +1.2% and +1.2% in the plane and +1.0% along its normal", "values": {"work_of_separation_J_per_m2": 2.48, "shortest_distance_across_A": 3.53, "contact_potential_eV": 0.22}, "standard_errors": {}, "definitions": {"work_of_separation_J_per_m2": "The energy to part the interface into two relaxed slabs, with the film still strained.", "shortest_distance_across_A": "The shortest distance between an atom of the substrate and one of the film.", "contact_potential_eV": "The film's work function less the substrate's, on the bare faces that join."}, "search": ["the learned potential PET-MAD, with D3's dispersion, relaxed 32 placings, and has a work of separation of 2.37 J/m² for this one", "Ho ends, before relaxing and in one cell of its face, in Ho, Ho at 2.8 Å", "the potential has no spin, and was given Y in place of Ho"], "other_endings": [], "bonding": "shortest distance across 3.53 Å (Th–Ho, the film's atom first); contacts within 1.17 times their covalent radii and 0.7 Å of both atoms' shortest: Th–Ho 26.8 per nm² at 3.53–3.55 Å", "structure": {"cell_A": [[3.595, 0.0, 0.0], [-1.797, 3.113, 0.0], [0.0, 0.0, 35.84]], "symbols": "Ho Ho Ho Ho Ho Th Th Th Th", "substrate_atoms": 5, "positions_from_the_learned_potential_A": [[1.8, 1.02, 6.61], [0.0, 2.07, 9.37], [1.8, 1.04, 12.24], [0.0, 2.08, 15.11], [1.8, 1.05, 18.0], [0.01, 2.11, 29.23], [0.01, 0.01, 26.46], [1.75, 1.02, 23.62], [0.0, 2.09, 20.87]], "relaxed_positions_A": [[1.8, 1.02, 6.61], [0.0, 2.07, 9.37], [1.8, 1.04, 12.24], [0.0, 2.07, 15.05], [1.81, 1.03, 17.84], [-0.0, 2.1, 29.19], [0.0, -0.0, 26.42], [1.77, 1.06, 23.56], [-0.01, 2.08, 20.7]], "largest_force_eV_per_A": 0.071}, "run_times": ["structure search with the learned potential PET-MAD and D3 (9 atoms): 63 s on 16 vCPUs (AMD EPYC).", "r²SCAN+rVV10 relaxation of a slab in our DFT code, 2 runs (4 to 9 atoms): 46 to 154 s each on 16 vCPUs (Intel Xeon).", "r²SCAN+rVV10 single point of a slab in our DFT code, 2 runs (4 to 9 atoms): 15 to 145 s each on 16 vCPUs (Intel Xeon).", "r²SCAN+rVV10 relaxation of a slab in our DFT code (5 atoms): 32 s on 16 vCPUs (Intel Xeon).", "r²SCAN+rVV10 single point of a slab in our DFT code (5 atoms): 20 s on 16 vCPUs (Intel Xeon)."]}